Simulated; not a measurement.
{"formula": "VCoIrAl", "space_group": "F-43m", "property": "optical response and colour of a metal", "method": {"name": "r²SCAN", "program": "dft", "known_error": "In our tests on 21 metals, its reflectance near 633 nm missed the measured one by 4 percentage points in the median, but by 19 to 28 in copper, TiN and AuAl₂, and in an earlier test by 38 in VN."}, "notes": ["The spectrum is that of independent particles, without local fields or spin–orbit coupling. The free electrons' damping isn't calculated, but taken as 0.1 eV. The transitions between bands are smeared by 0.1 eV, and their lifetimes, which would smooth peaks and dips, are left out.", "A reflectance is a flat surface's at normal incidence, and the colour is that of its mirror reflection in daylight. They and ε are means over polarisations. The film is free-standing and has that mean ε, and the sunlight is AM1.5G. The sphere is far smaller than the wavelength, and a value for a range is a mean over photon energy. The dip is the lowest clear local minimum from 390 to 750 nm, and its place is only rough.", "These are the figures of the magnetic order that is given, and can change much with that order. The plasma energy and colour can be far off if the moments are false.", "The lowest plasmon is taken as the first energy at which ε₁ rises through zero with an ε₂ under 2, or under 5 if that zero is sharp. The strongest peak of energy loss can lie far higher. Over 8 eV ε₁ often grazes zero, so the plasmon can be many eV wide, and another zero could have counted. Its energy hasn't been tested against measurement.", "The remaining notes are on the crystal's structure and ground state.", "r²SCAN can give a metal moments that are too large, or that the real one lacks, and can choose the wrong order."], "values": {"unscreened_plasma_energy_of_free_electrons_eV": 1.67, "lowest_plasmon_eV": 20.11, "interband_onset_eV": null, "reflectance_percent": {"450 nm": 66, "550 nm": 55, "633 nm": 49, "650 nm": 48}, "permittivity_at_633_nm": {"ε1": 27, "ε2": 13}, "dip_in_reflectance": {"wavelength_nm": 400, "reflectance_percent": 56}, "interband_ε2": {"0.5 eV": 23, "0.75 eV": 22, "1 eV": 32, "1.25 eV": 25, "1.5 eV": 10, "2 eV": 14, "3 eV": 23, "5 eV": 9.4}, "colour_CIELAB": {"L*": 79, "a*": -3, "b*": -8, "C*": 9}, "sunlight_absorbed_by_an_opaque_piece_percent": 48, "daylight_through_a_10_nm_film_percent": 14, "absorption_of_a_small_sphere_in_water_um2_per_um3": {"400 to 700 nm": 5.9, "700 to 1350 nm": 3.6}, "mean_interband_ε2_from_800_to_2500_nm": 23}, "structure": {"cell": {"a": 5.916}, "sites": [["V", "4a", 0, 0, 0], ["Co", "4c", 0.25, 0.25, 0.25], ["Ir", "4d", 0.75, 0.75, 0.75], ["Al", "4b", 0.5, 0.5, 0.5]], "relaxed_in": "r²SCAN", "starting_structure": "a calculated one from the Open Quantum Materials Database"}, "ground_state": {"method": "r²SCAN", "program": "dft", "energy_above_hull_meV_per_atom": 0, "magnetic_order": "ferromagnetic"}, "notes_on_the_results": {"notes": ["The mean ε₁ first rises through zero at 0.22 eV, but with an ε₂ of 24 that is too damped to count as a plasmon. The lowest zero that is sharp, or has little loss, is the plasmon at 20.11 eV.", "Up to 8 eV, the mean ε₂ of the transitions between bands has local peaks of 32 at 1.0 eV and 49 at 2.6 eV. It is already over 1 at 0.3 eV, the lowest energy that is looked at, so no onset is given. A clear window, in which it stays under 1 just above the plasmon, is looked for only where the plasmon lies under 5 eV.", "Between 0.5 and 5 eV, a small sphere of it in water absorbs with its most prominent peak at 1.37 eV, where its cross-section for each volume is 6.2 μm² per μm³ and ε is 7.7 + 16i. By 5 eV that cross-section has risen further, to 49. The sphere's plasmon needs ε₁ near −3.5 and a small ε₂."]}, "run_times": {"this_property": ["r²SCAN single point with independent-particle optics (4 atoms, 16×16×16 k-mesh, 60 bands, k·p interpolation between the k-points, spin-polarised): 1.8 min on 4 vCPUs (AMD EPYC)."]}}